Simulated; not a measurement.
{"formula": "YAgSnTe3", "space_group": "P2_1/m", "property": "large polarons", "method": {"name": "r²SCAN+rVV10, by Fröhlich's model and Feynman's solution of it, from the band masses, the Born charges and the vibrations at Γ, with the response to a field in r²SCAN", "program": "dft", "known_error": "In our tests on six simple semiconductors and halides, the electrons' coupling lay within 20% of the value that follows from measurements in five (listed by Devreese, arXiv:cond-mat/0004497) and was half of it in CuCl (whose measured phonon we took from memory), and holes, edges of d or f bands and compounds of Pb, Bi or Po weren't tested."}, "notes": ["The values leave out spin–orbit coupling.", "The remaining notes are on the crystal's structure and ground state.", "r²SCAN+rVV10 puts Cu's and Ag's filled d levels too high, so such a compound's gap is typically 0.6 to 1.1 eV too narrow, and can close."], "caution": "Some of these results are doubtful; see the notes after them.", "structure": {"cell": {"a": 8.715, "b": 4.3, "c": 9.898, "beta": 104.08}, "sites": [["Ag", "2e", 0.0811, 0.25, 0.0834], ["Y", "2e", 0.6785, 0.25, 0.6722], ["Sn", "2e", 0.1981, 0.25, 0.7571], ["Te", "2e", 0.0847, 0.25, 0.3668], ["Te", "2e", 0.578, 0.25, 0.3481], ["Te", "2e", 0.7332, 0.25, 0.9905]], "relaxed_in": "r²SCAN+rVV10", "starting_structure": "a calculated one from the Alexandria database"}, "values": {"electron_frohlich_coupling": null, "electron_polaron_binding_meV": null, "electron_polaron_mass_m_e": null, "hole_frohlich_coupling": null, "hole_polaron_binding_meV": null, "hole_polaron_mass_m_e": null, "mean_longitudinal_polar_phonon_meV": null}, "ground_state": {"method": "r²SCAN+rVV10", "program": "dft", "energy_above_hull_meV_per_atom": 48, "magnetic_order": "none"}, "notes_on_the_results": {"notes": ["A vibration at Γ is imaginary, at 37i cm⁻¹, so the crystal would distort. That vibration's kinetic energy is 79% Sn and 17% Te. The model can't be solved with that vibration. ε∞, which doesn't depend on the vibrations, is 13.32."]}, "run_times": {"this_property": ["r²SCAN+rVV10 finite-difference Γ-point phonons with their ground state, 2 runs (12 atoms): 5.0 min (72 k-points) and 8.4 min (240 k-points) on 16 vCPUs (Intel Xeon).", "r²SCAN DFPT permittivity and Born charges with their ground state (12 atoms, 72 k-points, further k-points of its own for the field's response): 71 s on 16 vCPUs (AMD EPYC).", "r²SCAN+rVV10 single point with band energies, 4 runs (12 atoms, 30 k-points): from 9 s (bands at 52 k-points) to 40 s (bands at 393 k-points) on 16 vCPUs, summing to 84 s.", "r²SCAN+rVV10 single point with band energies, 2 runs (12 atoms, 30 k-points): 17 s (bands at 1 k-point) and 35 s (bands at 21 k-points) on 4 vCPUs (Intel Xeon).", "Together these used 4.3 vCPU-hours."]}}